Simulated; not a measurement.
{"formula": "Na3YBr6", "space_group": "P2_1/c", "property": "effective masses", "method": {"name": "r²SCAN+rVV10 without spin–orbit coupling or phonons, as the bare bands' conductivity masses, averaged over each edge's carriers at 300 K", "program": "The DFT code and BoltzTraP2 26.3.1"}, "notes": ["A carrier's mass is the harmonic mean over directions.", "The distance to the next band is the least at one k-point, among the states within 0.1 eV of the edge.", "Coordinates of k are in the reciprocal axes of the conventional cell.", "The remaining notes are on the crystal's structure and ground state.", "The gap of a halide in r²SCAN+rVV10 is typically 25 to 35% too narrow, by our tests."], "caution": "Some of these results are doubtful; see the notes after them.", "structure": {"cell": {"a": 7.046, "b": 7.655, "c": 12.649, "beta": 122.91}, "sites": [["Na", "2a", 0, 0, 0], ["Na", "4e", 0.204, 0.0972, 0.7435], ["Y", "2d", 0.5, 0, 0.5], ["Br", "4e", 0.1058, 0.1786, 0.4288], ["Br", "4e", 0.2575, 0.688, 0.423], ["Br", "4e", 0.4077, 0.0574, 0.2574]], "relaxed_in": "r²SCAN+rVV10", "starting_structure": "a calculated one from the Materials Project"}, "values": {"electron_mass_mₑ": 6.0, "electron_masses_by_direction_mₑ": {"at 16° from [10−1]": 3.5, "at 21° from [101]": 8.0, "along b": 11}, "electron_density_of_states_mass_mₑ": 8.5, "effective_density_of_conduction_states_at_300_K_per_cm3": 6.3e+20, "conduction_bottom_at": "zone-boundary point k = (0.5, 0, 0)", "distance_to_the_next_conduction_band_eV": 0.0, "hole_mass_mₑ": 2.5, "hole_masses_by_direction_mₑ": {"at 5° from the normal to the ab plane": 1.1, "at 5° from a": 5.2, "along b": 7.4}, "hole_density_of_states_mass_mₑ": 3.1, "effective_density_of_valence_states_at_300_K_per_cm3": 1.4e+20, "valence_top_at": "Γ", "distance_to_the_next_valence_band_eV": 0.01}, "ground_state": {"method": "r²SCAN+rVV10", "program": "dft", "energy_above_hull_meV_per_atom": 7, "magnetic_order": "none"}, "notes_on_the_results": {"notes": ["HSE06 puts the conduction bottom at Γ, so the electrons' masses may differ from these."], "on_the_method": {"known_error": "We have no test on bands as narrow as its electrons', whose masses depend strongly on the functional, and whose real carriers often hop as small polarons, while in our tests the holes' masses of nine semiconductors were 13% off HSE06's."}}, "run_times": {"this_property": ["r²SCAN+rVV10 single point with band energies, 6 runs (20 atoms, 24 k-points): from 5 s (bands at 5 k-points) to 34 s (bands at 320 k-points) on 16 vCPUs (AMD EPYC), summing to 2.2 min.", "BoltzTraP2, band interpolation and Boltzmann transport (20 atoms, 17 bands, 497 irreducible k-points): 22 s on 4 vCPUs (AMD EPYC).", "Together these used 37 vCPU-minutes."]}}